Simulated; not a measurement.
{"formula": "La10Ge3Bi3", "space_group": "P-62m", "property": "a calculation that gave no result", "of": {"calculation": "magnetocrystalline anisotropy", "settings": {"functional": "r2SCAN", "self-consistent": false}}, "method": {"name": "magnetocrystalline anisotropy, for the crystal as relaxed in r²SCAN", "program": "dft"}, "notes": ["The remaining notes are on the crystal's structure and ground state.", "r²SCAN can give a metal moments that are too large, or that the real one lacks, and can choose the wrong order."], "structure": {"cell": {"a": 9.438, "c": 6.796}, "sites": [["La", "3f", 0.2519, 0, 0], ["La", "3g", 0.7473, 0, 0.5], ["La", "4h", "1/3", "2/3", 0.2343], ["Ge", "3f", 0.6183, 0, 0], ["Bi", "3g", 0.3893, 0, 0.5]], "relaxed_in": "r²SCAN", "starting_structure": "a calculated one from the Alexandria database"}, "ground_state": {"method": "r²SCAN", "program": "dft", "energy_above_hull_meV_per_atom": 72, "magnetic_order": "ferromagnetic"}, "notes_on_the_results": {"notes": ["The anisotropy is not settled, since the spins' response to spin–orbit coupling could not be solved."]}, "run_times": {"this_calculation": ["r²SCAN single point with force-theorem magnetic anisotropy, stopped by an error (16 atoms, 96 k-points, spin-polarised): 2.2 min on 16 vCPUs (AMD EPYC)."]}}